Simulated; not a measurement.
{"formula": "SrMg3Si2", "space_group": "C2/m", "property": "relaxed structure and formation energy", "method": {"name": "r²SCAN", "program": "dft", "known_error": "On alloys and other crystals with few anions or none in our tests, it missed measured formation enthalpies by 0.05 eV per atom and volumes by 1.5% on average. Its competing phases and elements may have used one too. Put on one zero, their energies agreed within 0.13 meV per atom in nine of ten, but about one magnetic run in fifty ended in another state."}, "notes": ["A learned potential took the relaxation's first steps, and DFT finished it. No distortion of lower symmetry was looked for, except any that an order of spins or orbitals brings, so the crystal may be unstable against one.", "The hull is built from a list of measured and predicted phases of these elements, in the same method. Most of those were relaxed by a learned potential and then loosely by DFT, which in a few left the potential's cell as it was.", "The states at the Fermi level are averaged over about 0.1 eV.", "A label such as Sr1 counts that element's sites, in the structure's order.", "Our list of phases has no other structure of this formula, so none was compared."], "values": {"formation_energy_eV_per_atom": -0.291, "energy_above_hull_meV_per_atom": 52, "cohesive_energy_eV_per_atom": 3.0, "band_gap_eV": 0.0, "states_at_fermi_level_per_eV_per_atom": 0.29, "unenhanced_sommerfeld_coefficient_mJ_per_K2_per_mol_of_atoms": 0.69, "density_g_per_cm3": 2.63, "volume_Å3_per_atom": 22.82, "magnetic_order": "none", "dimensions_of_bonding": 3, "is_polar": false, "nearest_neighbours_Å": {"Mg–Si": 2.63, "Sr–Si": 3.33}, "neighbours": {"Sr1": "6 Si (4 at 3.33 and 2 at 3.46 Å) and 10 Mg (4 at 3.53, 2 at 3.62 and 4 at 3.90 Å)", "Sr2": "6 Si (4 at 3.36 and 2 at 3.54 Å) and 9 Mg at 3.44 to 3.83 Å", "Mg1": "4 Si (2 at 2.67 and 2 at 3.06 Å, the nearest two 180° apart), 4 Mg at 2.99 Å and 4 Sr at 3.78 Å", "Mg2": "4 Si (2 at 2.76 and 2 at 2.92 Å), 5 Mg (1 at 2.97, 2 at 2.99 and 2 at 3.13 Å) and 2 Sr at 3.44 and 3.62 Å", "Mg3": "4 Si (1 at 2.63, 2 at 2.73 and 1 at 2.75 Å), 5 Mg (1 at 2.97, 2 at 3.11 and 2 at 3.21 Å) and 3 Sr (2 at 3.54 and 1 at 3.80 Å)", "Mg4": "4 Si (2 at 2.78, 1 at 2.79 and 1 at 2.86 Å), 3 Mg (1 at 2.99 and 2 at 3.33 Å) and 4 Sr (2 at 3.60 and 2 at 3.90 Å)", "Mg5": "4 Si (1 at 2.70, 2 at 2.76 and 1 at 2.79 Å), 5 Mg (1 at 2.99, 2 at 3.11 and 2 at 3.13 Å) and 3 Sr (2 at 3.53 and 1 at 3.83 Å)", "Si1": "6 Mg at 2.75 to 2.79 Å and 3 Sr (1 at 3.46 and 2 at 3.54 Å)", "Si2": "7 Mg at 2.63 to 2.92 Å and 2 Sr at 3.36 Å", "Si3": "5 Mg at 2.76 to 3.06 Å and 4 Sr (2 at 3.33 and 2 at 3.36 Å)"}, "shortest_distances_of_other_pairs_Å": {"Si–Si": 3.64}, "lowest_mixture_of_other_formulas": [{"formula": "Sr5Mg19Si12", "space_group": "P-62m", "share_of_atoms": 0.857, "formation_energy_eV_per_atom": -0.321, "structure_is_from": "OQMD"}, {"formula": "SrMgSi", "space_group": "P4/nmm", "share_of_atoms": 0.143, "formation_energy_eV_per_atom": -0.477, "structure_is_by_analogy": true}], "energy_above_that_mixture_meV_per_atom": 52}, "structure": {"cell": {"a": 17.832, "b": 4.351, "c": 10.921, "beta": 104.17}, "sites": [["Sr", "2a", 0, 0, 0], ["Sr", "4i", 0.1545, 0, 0.7039], ["Mg", "2d", 0, 0.5, 0.5], ["Mg", "4i", 0.0432, 0, 0.3417], ["Mg", "4i", 0.2143, 0, 0.3933], ["Mg", "4i", 0.323, 0, 0.027], ["Mg", "4i", 0.3759, 0, 0.7879], ["Si", "4i", 0.1969, 0, 0.1359], ["Si", "4i", 0.3571, 0, 0.5346], ["Si", "4i", 0.4675, 0, 0.2117]], "relaxed_in": "r²SCAN", "before_relaxation": {"source": "a calculated one from the Alexandria database", "space_group": "C2/m", "cell": {"a": 17.912, "b": 4.347, "c": 10.974, "beta": 104.41}, "sites": [["Sr", "2a", 0, 0, 0], ["Sr", "4i", 0.1549, 0, 0.7038], ["Mg", "2d", 0, 0.5, 0.5], ["Mg", "4i", 0.0427, 0, 0.343], ["Mg", "4i", 0.2145, 0, 0.3931], ["Mg", "4i", 0.3232, 0, 0.0276], ["Mg", "4i", 0.3761, 0, 0.7886], ["Si", "4i", 0.1974, 0, 0.136], ["Si", "4i", 0.3578, 0, 0.5348], ["Si", "4i", 0.4671, 0, 0.2108]]}}, "notes_on_the_results": {"notes": ["The formation energy is relative to fcc Sr (ferromagnetic in r²SCAN, unlike the real metal; the moments lower it by about 8 meV per atom), hcp Mg and diamond Si.", "The relaxed crystal is itself among the listed phases, one from Alexandria.", "No lower state came from starting with parallel or opposed spins.", "Its electrons could fill whole bands, but these overlap the next by at least 0.74 eV."]}, "run_times": {"relaxation_and_ground_state": ["The learned potential PET-MAD, first guess at the structure, which DFT may not use (18 atoms): 16 s on 4 vCPUs (AMD EPYC).", "r²SCAN single point (18 atoms, 24 k-points, spin-polarised): 27 s on 4 vCPUs (AMD EPYC).", "r²SCAN single point, 10 runs: from 6 s (18 atoms, 96 k-points, light settings) to 23 s (36 atoms, 48 k-points, spin-polarised, light settings) on 16 vCPUs (AMD EPYC), summing to 2.6 min.", "r²SCAN relaxation, 2 runs (18 atoms, 4 steps): 18 s (108 k-points) and 20 s (240 k-points) on 16 vCPUs (AMD EPYC).", "r²SCAN single point with band energies, 3 runs (18 atoms, 120 k-points): from 10 s (bands at 23 k-points) to 18 s (bands at 168 k-points) on 16 vCPUs (AMD EPYC), summing to 42 s.", "Together these used 66 vCPU-minutes."]}}